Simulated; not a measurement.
{"material": "Ni(001) on HfO₂(−111) (baddeleyite structure)", "family": "metal films on oxides and halides", "design": {"metal": "Ni(001)", "substrate": "HfO2(-111)"}, "interface": "Ni(001) on HfO₂(−111) (baddeleyite structure)", "metal_structure": "fcc", "model": "A clean film on a clean face, at 0 K. It is strained to a common cell with at least six of its atoms to a layer, and never to a smaller one or a multiple of that, even where the two lattices match, so it usually meets the face at many different sites. The work of adhesion is the work to part them, or twice the metal's surface energy if that is less. The contact angle follows from it by the Young–Dupré equation.", "method": "r²SCAN+rVV10 with PAW at 450 eV, in the DFT code. The learned potential PET-MAD searched for the face's reconstruction and the film's placing, and DFT relaxed the lowest that it found, with the ceramic's lower half held and the film's outer layers rigid. There is no dipole correction. Each material's crystal and surface energy, and an insulator's band edges, were calculated once beforehand, and aren't among this design's timed runs.", "check_against_measurements": {"summary": "The work of adhesion was compared with published wetting, mostly read at second hand (Harding 1970, Ogino 1973, Li 1992, Gladkikh 2015, and others). Nearly all is of liquid drops, whose works were divided by 0.78, the median ratio of the liquids' measured tensions to the calculated surface energies. On 46 pairs, changes were 0.73 J/m² off, against 0.84 for predicting none, but changes of substrate alone were no better than predicting none, and Fe, Co and Ni on silica came out about 1 J/m² too low. So the least change is supported only for a change of metal. A single contact angle, fitted to all pairs, does better, at 0.60. Pairs that reacted in the laboratory were left out, though some are allowed here, such as Ti on MgO. The angle was not scored, and the height and the barrier are unchecked. Three pairs that were found later, on Y₂O₃ and BaTiO₃, were missed by 0.4 to 0.6 J/m², and leave those figures nearly as they are. Only 16 of the listed crystals were compared, so the rest are unchecked, as are films of Sb, Bi and compounds.", "properties": {"work of adhesion": {"bar": "missed, with an error in a change of 0.73 J/m² where at most 0.45 was allowed, and 73% of signs right where 80% were needed", "least_change_taken_as_resolved": "0.8 J/m²"}}, "failed": {"a work of adhesion's change between two substrates": "an error in a change of 0.68 J/m², against a bar of 0.45 and 0.60 for predicting no change"}}, "warnings": ["The pair was screened for reactions by a potential with no spin, which can miss this metal's."], "work_of_adhesion_J_per_m2": 1.67, "work_to_part_J_per_m2": 1.67, "work_to_part_before_sides_relax_J_per_m2": 2.33, "work_to_part_by_PET_MAD_J_per_m2": 1.17, "contact_angle_degrees": 115, "metal_surface_energy_J_per_m2": 2.91, "ceramic_surface_energy_mean_of_both_faces_J_per_m2": 1.49, "first_layer_above_highest_ceramic_atom_angstrom": 1.38, "first_layer_to_nearest_ceramic_atom": {"Ni–O": {"least_angstrom": 1.88, "mean_angstrom": 2.22}, "Ni–Hf": {"least_angstrom": 2.56, "mean_angstrom": 2.94}}, "area_angstrom2": 87.3, "film_principal_strains": [0.0548, -0.0159], "angle_as_laid_between_film_shortest_in_plane_bond_and_face_shortest_repeat_degrees": 21.4, "k_mesh": [4, 2, 1], "electron_barrier_with_HSE06_edges_eV": 2.06, "ceramic_HSE06_gap_on_its_mesh_eV": 5.71, "barrier_range_over_the_middle_atoms_eV": 0.87, "barrier_definition": "The bulk's HSE06 conduction edge, lined up on the electrostatic potential at the slab's middle atoms, less the slab's r²SCAN+rVV10 Fermi level. The range is the span of those atoms' line-ups. That span is between single sites of a thin, relaxed slab, and isn't the mean's error. In 101 test designs the innermost atoms alone moved the mean by at most about 0.25 eV.", "bulk_HSE06_and_r2SCAN_edges_seconds_on_16_CPUs": 60, "structure_relaxed_by_PET_MAD": {"cell_angstrom": [[3.222, 6.513, 0.0], [-10.182, 6.513, 0.0], [0.0, 0.0, 26.257]], "elements": ["O", "O", "O", "O", "O", "O", "Hf", "Hf", "O", "O", "Hf", "Hf", "Hf", "Hf", "O", "O", "Hf", "Hf", "O", "O", "O", "O", "O", "O", "O", "O", "O", "O", "O", "O", "Hf", "Hf", "O", "O", "Hf", "Hf", "Hf", "Hf", "O", "O", "Hf", "Hf", "O", "O", "O", "O", "O", "O", "O", "O", "O", "O", "O", "O", "Hf", "Hf", "O", "O", "Hf", "Hf", "Hf", "Hf", "O", "O", "Hf", "Hf", "O", "O", "O", "O", "O", "O", "Ni", "Ni", "Ni", "Ni", "Ni", "Ni", "Ni", "Ni", "Ni", "Ni", "Ni", "Ni", "Ni", "Ni", "Ni", "Ni", "Ni", "Ni", "Ni", "Ni", "Ni", "Ni", "Ni", "Ni", "Ni", "Ni", "Ni", "Ni", "Ni", "Ni", "Ni", "Ni", "Ni", "Ni", "Ni", "Ni", "Ni", "Ni", "Ni", "Ni", "Ni", "Ni", "Ni", "Ni", "Ni", "Ni", "Ni", "Ni", "Ni", "Ni", "Ni", "Ni", "Ni", "Ni", "Ni", "Ni"], "positions_angstrom": [[-1.777, 8.103, 5.5], [-8.479, 8.103, 5.5], [-2.051, 2.442, 5.941], [-5.531, 8.955, 5.941], [-3.516, 5.781, 6.031], [-6.996, 12.294, 6.031], [-0.054, 1.502, 6.378], [-3.534, 8.015, 6.378], [0.093, 3.618, 6.38], [-3.387, 10.131, 6.38], [-1.897, 4.388, 6.647], [-5.377, 10.902, 6.647], [1.404, 5.097, 6.925], [-5.298, 5.097, 6.925], [-0.534, 5.974, 6.684], [-7.236, 5.974, 6.684], [-0.424, 8.026, 6.936], [-7.126, 8.026, 6.936], [-3.848, 3.661, 7.434], [-7.328, 10.174, 7.434], [1.572, 7.061, 7.64], [-5.13, 7.061, 7.64], [-2.363, 7.959, 7.983], [-9.065, 7.959, 7.983], [-1.662, 4.091, 8.615], [-5.142, 10.605, 8.615], [1.119, 4.788, 8.985], [-5.583, 4.788, 8.985], [-0.148, 8.24, 9.221], [-6.85, 8.24, 9.221], [-3.614, 3.913, 9.527], [-7.094, 10.426, 9.527], [-3.41, 5.942, 9.63], [-6.89, 12.456, 9.63], [1.348, 6.828, 9.787], [-5.354, 6.828, 9.787], [-2.122, 7.497, 9.957], [-8.824, 7.497, 9.957], [-0.595, 1.87, 10.151], [-4.073, 8.391, 10.156], [-0.381, 3.89, 10.227], [-3.877, 10.417, 10.224], [-0.606, 6.069, 10.518], [-7.309, 6.094, 10.538], [-1.893, 9.517, 10.774], [-8.593, 9.527, 10.792], [-2.327, 3.821, 11.14], [-5.799, 10.348, 11.148], [1.568, 6.302, 11.822], [-5.108, 6.315, 11.797], [-2.368, 7.169, 12.128], [-9.06, 7.235, 12.17], [-0.127, 4.098, 12.37], [-3.588, 10.655, 12.342], [-0.425, 6.267, 12.647], [-7.069, 6.357, 12.653], [-0.231, 8.319, 12.736], [-6.898, 8.39, 12.753], [-2.173, 9.181, 12.873], [1.329, 2.7, 12.988], [-2.116, 3.315, 13.105], [-5.512, 9.894, 13.133], [-4.143, 4.152, 13.524], [-7.495, 10.721, 13.533], [2.855, 6.308, 13.4], [-3.847, 6.278, 13.396], [-0.65, 1.916, 13.634], [-4.012, 8.47, 13.632], [-1.943, 5.304, 13.786], [-5.283, 11.912, 13.811], [0.776, 6.323, 14.308], [-5.766, 6.492, 14.272], [-7.476, 12.75, 15.931], [-8.077, 15.144, 15.53], [-4.555, 11.31, 15.546], [-5.23, 13.686, 15.72], [-5.848, 15.945, 15.734], [-9.79, 11.714, 15.741], [-0.319, 7.593, 15.556], [-1.146, 9.952, 15.421], [-1.929, 12.213, 15.824], [-2.87, 14.501, 15.584], [-6.927, 10.363, 15.495], [1.21, 10.984, 15.603], [0.406, 13.252, 15.837], [-3.568, 8.991, 15.468], [-8.287, 11.068, 17.41], [-9.086, 13.49, 17.392], [-5.219, 9.689, 17.224], [-5.905, 11.995, 17.383], [-6.687, 14.404, 17.41], [-7.466, 16.718, 17.334], [-1.216, 6.021, 17.368], [-1.895, 8.407, 17.226], [-2.881, 10.579, 17.239], [-3.592, 12.93, 17.356], [-4.267, 15.275, 17.336], [0.424, 9.286, 17.23], [-0.407, 11.538, 17.367], [-1.182, 13.949, 17.358], [-7.488, 12.738, 19.024], [-8.252, 15.064, 19.024], [-4.349, 11.342, 19.024], [-5.113, 13.669, 19.024], [-5.877, 15.995, 19.024], [-9.863, 11.808, 19.024], [-0.445, 7.62, 19.024], [-1.209, 9.947, 19.024], [-1.973, 12.273, 19.024], [-2.738, 14.599, 19.024], [-6.724, 10.412, 19.024], [1.166, 10.877, 19.024], [0.402, 13.203, 19.024], [-3.584, 9.016, 19.024], [-8.294, 11.11, 20.757], [-9.058, 13.436, 20.757], [-5.154, 9.714, 20.757], [-5.918, 12.04, 20.757], [-6.682, 14.366, 20.757], [-7.447, 16.692, 20.757], [-1.251, 5.992, 20.757], [-2.015, 8.318, 20.757], [-2.779, 10.644, 20.757], [-3.543, 12.971, 20.757], [-4.307, 15.297, 20.757], [0.36, 9.249, 20.757], [-0.404, 11.575, 20.757], [-1.168, 13.901, 20.757]]}, "structure_relaxed_by_DFT": {"cell_angstrom": [[3.222, 6.513, 0.0], [-10.182, 6.513, 0.0], [0.0, 0.0, 26.257]], "elements": ["O", "O", "O", "O", "O", "O", "Hf", "Hf", "O", "O", "Hf", "Hf", "Hf", "Hf", "O", "O", "Hf", "Hf", "O", "O", "O", "O", "O", "O", "O", "O", "O", "O", "O", "O", "Hf", "Hf", "O", "O", "Hf", "Hf", "Hf", "Hf", "O", "O", "Hf", "Hf", "O", "O", "O", "O", "O", "O", "O", "O", "O", "O", "O", "O", "Hf", "Hf", "O", "O", "Hf", "Hf", "Hf", "Hf", "O", "O", "Hf", "Hf", "O", "O", "O", "O", "O", "O", "Ni", "Ni", "Ni", "Ni", "Ni", "Ni", "Ni", "Ni", "Ni", "Ni", "Ni", "Ni", "Ni", "Ni", "Ni", "Ni", "Ni", "Ni", "Ni", "Ni", "Ni", "Ni", "Ni", "Ni", "Ni", "Ni", "Ni", "Ni", "Ni", "Ni", "Ni", "Ni", "Ni", "Ni", "Ni", "Ni", "Ni", "Ni", "Ni", "Ni", "Ni", "Ni", "Ni", "Ni", "Ni", "Ni", "Ni", "Ni", "Ni", "Ni", "Ni", "Ni", "Ni", "Ni", "Ni", "Ni"], "positions_angstrom": [[-1.777, 8.103, 5.5], [-8.479, 8.103, 5.5], [-2.051, 2.442, 5.941], [-5.531, 8.955, 5.941], [-3.516, 5.781, 6.031], [-6.996, 12.294, 6.031], [-0.054, 1.502, 6.378], [-3.534, 8.015, 6.378], [0.093, 3.618, 6.38], [-3.387, 10.131, 6.38], [-1.897, 4.388, 6.647], [-5.377, 10.902, 6.647], [1.404, 5.097, 6.925], [-5.298, 5.097, 6.925], [-0.534, 5.974, 6.684], [-7.236, 5.974, 6.684], [-0.424, 8.026, 6.936], [-7.126, 8.026, 6.936], [-3.848, 3.661, 7.434], [-7.328, 10.174, 7.434], [1.572, 7.061, 7.64], [-5.13, 7.061, 7.64], [-2.363, 7.959, 7.983], [-9.065, 7.959, 7.983], [-1.662, 4.091, 8.615], [-5.142, 10.605, 8.615], [1.119, 4.788, 8.985], [-5.583, 4.788, 8.985], [-0.148, 8.24, 9.221], [-6.85, 8.24, 9.221], [-3.614, 3.913, 9.527], [-7.094, 10.426, 9.527], [-3.41, 5.942, 9.63], [-6.89, 12.456, 9.63], [1.348, 6.828, 9.787], [-5.354, 6.828, 9.787], [-2.122, 7.497, 9.957], [-8.824, 7.497, 9.957], [-0.603, 1.871, 10.138], [-4.08, 8.391, 10.144], [-0.377, 3.888, 10.232], [-3.875, 10.417, 10.224], [-0.618, 6.066, 10.497], [-7.319, 6.09, 10.508], [-1.899, 9.518, 10.754], [-8.599, 9.527, 10.763], [-2.329, 3.831, 11.121], [-5.798, 10.358, 11.126], [1.564, 6.269, 11.781], [-5.112, 6.272, 11.753], [-2.375, 7.169, 12.11], [-9.063, 7.232, 12.149], [-0.129, 4.086, 12.362], [-3.594, 10.648, 12.329], [-0.423, 6.259, 12.642], [-7.071, 6.353, 12.639], [-0.232, 8.316, 12.679], [-6.896, 8.388, 12.695], [-2.183, 9.179, 12.868], [1.326, 2.698, 13.0], [-2.122, 3.302, 13.079], [-5.519, 9.888, 13.104], [-4.145, 4.147, 13.48], [-7.49, 10.72, 13.47], [2.852, 6.305, 13.372], [-3.853, 6.274, 13.356], [-0.682, 1.894, 13.569], [-4.047, 8.452, 13.563], [-1.952, 5.298, 13.77], [-5.278, 11.918, 13.806], [0.794, 6.323, 14.26], [-5.766, 6.484, 14.208], [-7.507, 12.718, 15.92], [-8.14, 15.111, 15.532], [-4.481, 11.248, 15.569], [-5.26, 13.663, 15.663], [-5.882, 15.921, 15.764], [-9.79, 11.667, 15.713], [-0.364, 7.587, 15.559], [-1.169, 9.926, 15.441], [-1.954, 12.199, 15.801], [-2.872, 14.515, 15.572], [-6.928, 10.335, 15.492], [1.232, 10.912, 15.612], [0.411, 13.196, 15.82], [-3.546, 8.964, 15.471], [-8.292, 11.038, 17.404], [-9.106, 13.446, 17.384], [-5.204, 9.656, 17.242], [-5.915, 11.979, 17.351], [-6.694, 14.359, 17.389], [-7.472, 16.673, 17.354], [-1.211, 5.978, 17.356], [-1.94, 8.349, 17.251], [-2.852, 10.562, 17.273], [-3.611, 12.91, 17.341], [-4.286, 15.241, 17.339], [0.394, 9.246, 17.264], [-0.399, 11.52, 17.352], [-1.18, 13.9, 17.335], [-7.497, 12.706, 19.053], [-8.261, 15.032, 19.053], [-4.358, 11.311, 19.053], [-5.122, 13.637, 19.053], [-5.886, 15.963, 19.053], [-9.872, 11.776, 19.053], [-0.454, 7.589, 19.053], [-1.218, 9.915, 19.053], [-1.982, 12.241, 19.053], [-2.746, 14.567, 19.053], [-6.733, 10.38, 19.053], [1.157, 10.845, 19.053], [0.393, 13.172, 19.053], [-3.593, 8.984, 19.053], [-8.302, 11.078, 20.786], [-9.066, 13.404, 20.786], [-5.163, 9.682, 20.786], [-5.927, 12.008, 20.786], [-6.691, 14.334, 20.786], [-7.456, 16.661, 20.786], [-1.26, 5.96, 20.786], [-2.024, 8.286, 20.786], [-2.788, 10.613, 20.786], [-3.552, 12.939, 20.786], [-4.316, 15.265, 20.786], [0.352, 9.217, 20.786], [-0.413, 11.543, 20.786], [-1.177, 13.869, 20.786]]}, "run_times": ["search of a film's placings with PET-MAD (128 atoms): 160 s on 16 vCPUs (AMD EPYC).", "r²SCAN+rVV10 relaxation of a slab (128 atoms): 449 s on 60 vCPUs (AMD EPYC).", "r²SCAN+rVV10 relaxation of a slab, 4 runs (56 to 72 atoms): 66 to 622 s each on 16 vCPUs (AMD EPYC).", "r²SCAN+rVV10 levels of a slab (128 atoms): 193 s on 60 vCPUs (AMD EPYC)."]}